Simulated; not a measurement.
{"formula": "C11H14N2O", "space_group": "C2/c", "property": "electric field gradients and quadrupole couplings", "method": {"name": "r²SCAN+rVV10", "program": "dft", "known_error": "In our tests on 74 crystals, 83 quadrupole couplings of various elements lay typically 10% from the measured ones, and within 25% four times in five, though small ones can be far off."}, "notes": ["The gradients are for atoms at rest. Vzz is the tensor's principal value of largest size. A coupling is the size of eQVzz/h, for the isotope's tabulated quadrupole moment Q (Stone, IAEA, INDC(NDS)-0833, 2021). A site's number counts its element's sites in the structure's order.", "Our tests had no ²H, and no ¹⁴N in a molecule. Where water or a CH₃, NH₃ or NH₄ group turns, a measured coupling is an average, and can be far smaller.", "The remaining notes are on the crystal's structure and ground state.", "In a crystal of molecules, the gap in r²SCAN+rVV10 was typically 35 to 45% narrower than by G₀W₀ in our tests."], "caution": "Some of these results are doubtful; see the notes after them.", "values": {"sites": {"C1": {"Vzz_1e21_V_per_m2": 5.7, "asymmetry": 0.14}, "C2": {"Vzz_1e21_V_per_m2": 0.76, "asymmetry": 0.9}, "C3": {"Vzz_1e21_V_per_m2": -0.41, "asymmetry": 0.98}, "C4": {"Vzz_1e21_V_per_m2": 1.23, "asymmetry": 0.88}, "C5": {"Vzz_1e21_V_per_m2": 2.1, "asymmetry": 0.45}, "C6": {"Vzz_1e21_V_per_m2": -4.15, "asymmetry": 0.03}, "H1": {"Vzz_1e21_V_per_m2": 2.52, "asymmetry": 0.0, "isotope": "2H", "quadrupole_coupling_size_MHz": 0.174, "highest_NQR_line_MHz": 0.131}, "H2": {"Vzz_1e21_V_per_m2": 2.8, "asymmetry": 0.02, "isotope": "2H", "quadrupole_coupling_size_MHz": 0.194, "highest_NQR_line_MHz": 0.146}, "H3": {"Vzz_1e21_V_per_m2": 2.69, "asymmetry": 0.02, "isotope": "2H", "quadrupole_coupling_size_MHz": 0.186, "highest_NQR_line_MHz": 0.141}, "H4": {"Vzz_1e21_V_per_m2": 2.69, "asymmetry": 0.02, "isotope": "2H", "quadrupole_coupling_size_MHz": 0.186, "highest_NQR_line_MHz": 0.141}, "H5": {"Vzz_1e21_V_per_m2": 2.63, "asymmetry": 0.03, "isotope": "2H", "quadrupole_coupling_size_MHz": 0.182, "highest_NQR_line_MHz": 0.138}, "H6": {"Vzz_1e21_V_per_m2": 2.58, "asymmetry": 0.04, "isotope": "2H", "quadrupole_coupling_size_MHz": 0.178, "highest_NQR_line_MHz": 0.136}, "H7": {"Vzz_1e21_V_per_m2": 2.69, "asymmetry": 0.04, "isotope": "2H", "quadrupole_coupling_size_MHz": 0.186, "highest_NQR_line_MHz": 0.141}, "O": {"Vzz_1e21_V_per_m2": -16.8, "asymmetry": 0.28, "isotope": "17O", "quadrupole_coupling_size_MHz": 10.4, "highest_NQR_line_MHz": 3.07}, "N": {"Vzz_1e21_V_per_m2": -7.73, "asymmetry": 0.03, "Vzz_axis": "towards a neighbouring C", "isotope": "14N", "quadrupole_coupling_size_MHz": 3.82, "highest_NQR_line_MHz": 2.89}}}, "structure": {"cell": {"a": 17.804, "b": 7.452, "c": 7.99, "beta": 109.87}, "sites": [["C", "4e", 0, 0.095, 0.25], ["C", "8f", 0.0395, 0.3999, 0.3283], ["C", "8f", 0.0425, 0.2123, 0.4088], ["C", "8f", 0.1242, 0.1406, 0.5203], ["C", "8f", 0.1581, 0.2495, 0.6929], ["C", "8f", 0.2411, 0.2101, 0.7896], ["H", "8f", 0.0032, 0.2089, 0.4897], ["H", "8f", 0.0437, 0.5084, 0.4226], ["H", "8f", 0.0897, 0.4142, 0.2796], ["H", "8f", 0.12, -0.0011, 0.5513], ["H", "8f", 0.1234, 0.2261, 0.7807], ["H", "8f", 0.1551, 0.3932, 0.6628], ["H", "8f", 0.1645, 0.15, 0.4433], ["O", "4e", 0, 0.9317, 0.25], ["N", "8f", 0.1919, 0.3178, 0.1364]], "relaxed_in": "r²SCAN+rVV10", "starting_structure": "a measured one from the Crystallography Open Database"}, "ground_state": {"method": "r²SCAN+rVV10", "program": "dft", "energy_above_hull_meV_per_atom": 181, "magnetic_order": "none"}, "notes_on_the_results": {"notes": ["Among the atoms of N, Vzz lies along 2 different directions.", "By Löwdin's projections, N's p orbital along the axis of Vzz holds 1.49 electrons, and the two across it 1.13 each on average. These counts move charge from anions to cations, so they compare only between sites with like neighbours, and to about 0.03 electron. In our tests such counts followed large changes of a gradient, but not always those of about 10%.", "Where the asymmetry is near 1, Vzz's sign and axis say little.", "The remaining notes are on the crystal's structure and ground state.", "Its volume ends 8% smaller than in the measured structure from which it began. The calculation leaves out thermal and zero-point expansion."]}, "run_times": {"this_property": ["r²SCAN+rVV10 single point with electric field gradients (56 atoms, 100 k-points): 16 s on 16 vCPUs (Intel Xeon).", "r²SCAN+rVV10 single point (56 atoms, 100 k-points): 21 s on 16 vCPUs (AMD EPYC).", "Together these used 9.9 vCPU-minutes."]}}